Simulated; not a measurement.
{"formula": "TiGeSb", "space_group": "P4/nmm", "property": "shifts of the vibrations at Γ with pressure", "method": {"name": "harmonic modes at Γ, from force constants by perturbation theory in r²SCAN, in cells with 2% less and more volume, with the shape and atoms relaxed", "program": "The DFT code, with our own scripts for the modes and their slopes", "known_error": "In our only test on a metal, Sb, the slope was nearly twice the measured one, while in 14 insulators without moments, half of 62 measured slopes, all under 10 cm⁻¹ per GPa, were met within 0.4."}, "notes": ["A Grüneisen parameter is −d ln ν/d ln V, and a slope is that times the frequency over the bulk modulus, both at zero pressure and 0 K.", "In our tests, two codes' Grüneisen parameters differed by up to 0.15 for lines above 170 cm⁻¹, and mostly by up to 0.4 for those from 90 to 150, and none under 90 was compared. For a line near 90 cm⁻¹ that pressure softens fast, they were −5.9 and −4.4.", "In our tests on 20 non-magnetic metals in r²SCAN, 1.5 times the k-points along each axis changed the highest line's Grüneisen parameter by 3% or less in 18, and by 10 and 14% in the other two.", "The k-points can move a metal's low modes far: in our tests a denser mesh raised one by half in one metal, and made a large imaginary one real in another.", "The values leave out spin–orbit coupling."], "caution": "Some of these results are doubtful; see the notes after them.", "values": {"highest_mode_slope_cm-1_per_GPa": 4.6, "highest_mode_gruneisen_parameter": 1.88, "least_gruneisen_parameter_of_modes_from_50_cm-1": 1.5, "modes": [{"frequency_cm-1": 99, "symmetry": "Eu", "allowed_in": "infrared", "gruneisen_parameter": 1.9, "slope_cm-1_per_GPa": 1.8, "kinetic_energy_and_motion": "Ge 66%, Sb 33%"}, {"frequency_cm-1": 111, "symmetry": "Eg", "allowed_in": "Raman", "gruneisen_parameter": 2.0, "slope_cm-1_per_GPa": 2.0, "kinetic_energy_and_motion": "Sb 90%"}, {"frequency_cm-1": 137, "symmetry": "A2u", "allowed_in": "infrared", "gruneisen_parameter": 1.8, "slope_cm-1_per_GPa": 2.3, "kinetic_energy_and_motion": "Sb 49%, Ge 39%"}, {"frequency_cm-1": 142, "symmetry": "A1g", "allowed_in": "Raman", "gruneisen_parameter": 1.9, "slope_cm-1_per_GPa": 2.5, "kinetic_energy_and_motion": "Sb 100%"}, {"frequency_cm-1": 149, "symmetry": "B1g", "allowed_in": "Raman", "gruneisen_parameter": 1.5, "slope_cm-1_per_GPa": 2.1, "kinetic_energy_and_motion": "Ge 100%; stretches Ti–Ge"}, {"frequency_cm-1": 205, "symmetry": "Eg", "allowed_in": "Raman", "gruneisen_parameter": 2.09, "slope_cm-1_per_GPa": 4.0, "kinetic_energy_and_motion": "Ge 100%; stretches Ge–Ge"}, {"frequency_cm-1": 241, "symmetry": "Eg", "allowed_in": "Raman", "gruneisen_parameter": 2.05, "slope_cm-1_per_GPa": 4.6, "kinetic_energy_and_motion": "Ti 90%"}, {"frequency_cm-1": 242, "symmetry": "Eu", "allowed_in": "infrared", "gruneisen_parameter": 1.79, "slope_cm-1_per_GPa": 4.0, "kinetic_energy_and_motion": "Ti 79%, Sb 17%"}, {"frequency_cm-1": 249, "symmetry": "A2u", "allowed_in": "infrared", "gruneisen_parameter": 2.01, "slope_cm-1_per_GPa": 4.7, "kinetic_energy_and_motion": "Ti 69%, Ge 31%; stretches Ti–Ge"}, {"frequency_cm-1": 260, "symmetry": "A1g", "allowed_in": "Raman", "gruneisen_parameter": 1.88, "slope_cm-1_per_GPa": 4.6, "kinetic_energy_and_motion": "Ti 100%; stretches Ti–Ge"}], "bulk_modulus_GPa": 107, "percent_change_of_axes_for_1_percent_of_volume": {"a": 0.33, "c": 0.34}}, "structure": {"origin_choice": 2, "cell": {"a": 3.7, "c": 8.246}, "sites": [["Ti", "2c", 0.25, 0.25, 0.247], ["Ge", "2a", 0.75, 0.25, 0], ["Sb", "2c", 0.25, 0.25, 0.6161]], "relaxed_in": "r²SCAN", "starting_structure": "a measured one from the Crystallography Open Database"}, "ground_state": {"method": "r²SCAN", "program": "dft", "energy_above_hull_meV_per_atom": 0, "magnetic_order": "none"}, "notes_on_the_results": {"notes": ["If it's really a metal, free electrons largely hide the infrared lines.", "A separate calculation of its harmonic spectrum, by frozen waves, found no imaginary mode at its own wavevectors."]}, "run_times": {"this_property": ["r²SCAN relaxation in a fixed cell, 5 runs (6 atoms, 768 k-points): from 7 s to 9 s (both of those: 2 steps) on 16 vCPUs, summing to 40 s.", "r²SCAN DFPT Γ-point phonons with their ground state, 3 runs (6 atoms, 768 k-points): 2.7 to 2.9 min each on 16 vCPUs (AMD EPYC), summing to 8.3 min.", "Together these used 2.4 vCPU-hours."]}}